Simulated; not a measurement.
{"formula": "HoZn3P3", "space_group": "P6_3/mmc", "property": "Bader charges", "method": {"name": "r²SCAN, with Bader's analysis of the density", "program": "our DFT code", "known_error": "In our tests on ten compounds of lanthanides with 4f in the core, our DFT code's charge on the lanthanide was 0.03 to 0.08 e higher than VASP's, and no other element's differed by more."}, "notes": ["Sites are numbered by element in the order of the structure's list, and are given only where an element's atoms differ by 0.05 e or more.", "A Bader charge is not an oxidation state: in a salt it's usually smaller, and in an alloy it also counts how the atoms share the space.", "Our own script averages the atoms' charges, and gives any maximum of the density on a bond between two like atoms of a non-metal or metalloid to those atoms.", "The remaining notes are on the crystal's structure and ground state.", "Ho is calculated as trivalent, with its 4f electrons held in the core, so their moment and levels are left out. Its PAW file is pslibrary's, regenerated with an added f projector that was set by agreement with VASP."], "caution": "The crystal's structure or ground state is in some doubt; see the notes after the results.", "values": {"mean_charges_e": {"Ho": 1.79, "Zn": 0.67, "P": -1.26}, "charges_of_unlike_sites_e": {"P1": -0.98, "P2": -1.41}, "mean_basin_volumes_Å3": {"Ho": 15.5, "Zn": 14.3, "P": 25.3}}, "structure": {"cell": {"a": 3.963, "c": 19.732}, "sites": [["Ho", "2a", 0, 0, 0], ["Zn", "2c", "1/3", "2/3", 0.25], ["Zn", "4f", "1/3", "2/3", 0.6286], ["P", "2d", "1/3", "2/3", 0.75], ["P", "4f", "1/3", "2/3", 0.084]], "relaxed_in": "r²SCAN", "starting_structure": "a calculated one from the Materials Project"}, "ground_state": {"method": "r²SCAN", "program": "our DFT code", "energy_above_hull_meV_per_atom": 0, "magnetic_order_without_4f_moments": "none"}, "notes_on_the_results": {"notes": ["The remaining notes are on the crystal's structure and ground state.", "In r²SCAN, a gap as narrow as this crystal's is often half the real one, or less."]}, "run_times": {"this_property": ["Our DFT code, r²SCAN single point with Bader charges (14 atoms, 200 k-points): 24 s on 4 vCPUs (Intel Xeon)."]}}